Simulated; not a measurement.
{"formula": "MgHgSe2", "space_group": "P-4m2", "property": "point defect", "of": {"defect": "Li on Mg's site"}, "method": {"name": "DD-RSH-CAM supercell at one k-point, with the atoms held where r²SCAN+rVV10 left them after a search in PBEsol, and corrected for its size", "program": "VASP 6.6.1, with our DFT code for the band gap and the permittivities, and pydefect 0.10.1 for the correction", "known_error": "Four deep acceptors' levels were 0.4 to 1.2 eV deeper than measured."}, "notes": ["Charges from +1 to −1 were calculated, in a supercell of 48 atoms whose images lie 11.3 Å apart. There, at one mean-value k-point, away from Γ, VASP relaxed ten defect structures with PBEsol, and then, with r²SCAN+rVV10, the best at each charge that the defect held. A relaxation stops, often at its first step in the second functional, once it is predicted to gain under 4 meV more in the first or 8 meV in the second, and that gain is counted. One that runs out of steps may have up to 50 meV left. The size correction (after Kumagai and Oba) uses a static permittivity of 10.6 to 14.7 by axis.", "This Li has no valence electron left to give once the defect's charge is −1, so at +1 the further holes are on the host's atoms. Only the nearest neighbours are listed, so longer bonds may be left out.", "The remaining notes are on the crystal's structure and ground state.", "Without spin–orbit coupling, a narrow gap in r²SCAN+rVV10 of a compound of Sb, Te, Hg or Tl can be too wide as well as too narrow."], "caution": "Some of these results are doubtful; see the notes after them.", "values": {"host_band_gap_eV": 1.99, "stable_charges": [1, -1], "transition_levels": [{"charges": "+1/-1", "above_valence_band_eV": 0.66, "below_conduction_band_eV": 1.33}]}, "structure": {"cell": {"a": 4.298, "c": 5.941}, "sites": [["Mg", "1a", 0, 0, 0], ["Hg", "1c", 0.5, 0.5, 0.5], ["Se", "2g", 0, 0.5, 0.2355]], "relaxed_in": "r²SCAN+rVV10", "starting_structure": "a guess, made by putting other elements into a structure that a learned potential had relaxed, and scaling its cell"}, "ground_state": {"method": "r²SCAN+rVV10", "program": "our DFT code", "energy_above_hull_meV_per_atom": 37, "magnetic_order": "none"}, "notes_on_the_results": {"notes": ["VASP then ran DD-RSH-CAM on two of the defect's structures and on the perfect cell, with the atoms held. Those are the states that were stable in r²SCAN or might become so, and the hybrid hasn't tested any other charge. The valence-band top is the perfect cell's highest level, moved by r²SCAN's step from its k-point to the true top, and the gap of 2.0 eV is DD-RSH-CAM's by our DFT code. These values leave out spin–orbit coupling, which narrows the ground state's gap by 0.10 eV. DD-RSH-CAM's share of exact exchange falls from 100% at short range to 15% at long range, which is the inverse of the crystal's electronic permittivity, and is half way between at 0.4 Å.", "As the Fermi level rises through the gap, the defect's charge goes from +1 to −1. (+1/−1) lies 0.66 eV above the valence-band top and 1.33 eV below the conduction-band bottom. It takes more than one electron at once (negative U), and there the charge 0 lies 0.60 eV higher by a hydrogen-like estimate.", "Counting from the valence-band top, the study from r²SCAN+rVV10's energies, in HSE06's gap of 1.5 eV, has (+1/−1) at 0.25 eV. That puts (+1/−1) 1.26 eV below HSE06's conduction-band bottom.", "At a charge of −1, it has 4 Se at 2.49 Å, where Mg had 4 Se at 2.56 Å. At a charge of +1, it has 4 Se at 2.39 to 2.52 Å, where Mg had 4 Se at 2.56 Å, and lies 0.4 Å off the site, and 2 Se atoms have moved 0.8 to 0.9 Å off their sites, and two Se have formed a bond of 2.42 Å.", "Another form of this crystal is 2 meV per atom lower, so this one may be unstable to a distortion that this supercell can't hold."]}, "run_times": {"this_property": ["Our DFT code, r²SCAN DFPT permittivity and Born charges with their ground state (4 atoms, 192 k-points, 800-point k-mesh for the density and further k-points of its own for the field's response): 47 s on 4 vCPUs (AMD EPYC).", "Our DFT code, RPA@r²SCAN dielectric matrix at one q-point with its ground state (4 atoms, 4 k-points, 985 empty bands, 150 eV screening cutoff): 5 s on 16 vCPUs (AMD EPYC).", "Our DFT code, DD-RSH-CAM single point (4 atoms, 245 k-points): 36 s on 16 vCPUs (Intel Xeon).", "Our DFT code, DD-RSH-CAM's screened stand-in single point with band energies (4 atoms, 245 k-points, bands at 3 k-points): 56 s on 16 vCPUs (Intel Xeon).", "Our DFT code, r²SCAN single point, 2 runs (4 atoms): 6 s (96 k-points) and 11 s (360 k-points) on 4 vCPUs (AMD EPYC).", "Our DFT code, r²SCAN single point with band energies, 2 runs (4 atoms, 96 k-points): 6 s (bands at 3 k-points) and 12 s (bands at 78 k-points) on 4 vCPUs (AMD EPYC).", "Our DFT code, HSE06 single point with band energies (4 atoms, 245 k-points, bands at 3 k-points): 43 s on 16 vCPUs (AMD EPYC).", "Our DFT code, r²SCAN single point with band energies (4 atoms, 245 k-points, bands at 4 k-points): 6 s on 4 vCPUs (AMD EPYC).", "Our DFT code, r²SCAN DFPT Γ-point phonons, permittivity and Born charges with their ground state (4 atoms, 192 k-points, 800-point k-mesh for the density and further k-points of its own for the field's response): 79 s on 4 vCPUs (AMD EPYC).", "Our DFT code, r²SCAN DFPT Γ-point phonons with their ground state (4 atoms, 768 k-points): 23 s on 16 vCPUs (AMD EPYC).", "pydefect, finite-size charge corrections, 11 runs: 2 to 3 s each on 4 vCPUs (AMD EPYC), summing to 25 s.", "Its runs, timed or not, include those on the perfect crystal, and the semilocal search for the defect's structures."]}}